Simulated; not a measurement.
{"formula": "MgAl2Se2S2", "space_group": "R-3m", "property": "refractive index and optical absorption", "method": {"name": "r²SCAN+rVV10 by independent particles, moved to HSE06's gap, without excitons, local fields, phonons or spin–orbit coupling", "program": "dft", "known_error": "In our tests on 54 crystals with direct gaps over 1.2 eV, it missed the refractive index measured below the gap by 3% on average, while Abbe numbers were about a quarter too high, and absorption near the edge was often only half the measured."}, "notes": ["Local fields would lower the index and the absorption most for light polarised perpendicular to its layers. In our tests on four layered semiconductors, that index less the one within the layers was 0.2 to 0.6 too high, so a large birefringence may be half the real one, and a small one many times too small or of the wrong sign.", "The onsets share the error of HSE06's gap. In our tests on 150 semiconductors to which it gave 1 to 4 eV, HSE06 missed the measured gap by 0.3 eV on average, and was up to about 1 eV too narrow in ionic ones.", "The remaining notes are on the crystal's structure and ground state.", "The gap in r²SCAN+rVV10 is typically 20 to 30% too narrow, by our tests."], "values": {"refractive_index_at_long_wavelengths": 2.25, "electronic_permittivity": 5.06, "refractive_index_at_589_nm": 2.34, "refractive_index_at_589_nm_by_polarisation": {"across c": 2.33, "along c": 2.34}, "birefringence_at_long_wavelengths": 0.009, "birefringence_at_589_nm": 0.011, "abbe_number": 20, "onset_of_direct_absorption_at_1_per_μm_eV": 3.77, "onset_above_band_gap_eV": 0.48, "onset_of_direct_absorption_at_10_per_μm_eV": 4.7, "direct_absorption_at_589_nm_per_μm": 0, "efficiency_of_an_ideal_solar_cell_0.5_μm_thick_by_direct_absorption_percent": 0.9}, "structure": {"cell": {"a": 3.799, "c": 37.658}, "sites": [["Mg", "3a", 0, 0, 0], ["Al", "6c", 0, 0, 0.2403], ["Se", "6c", 0, 0, 0.1218], ["S", "6c", 0, 0, 0.2977]], "relaxed_in": "r²SCAN+rVV10", "starting_structure": "a calculated one, made by putting other elements into a structure from the Materials Project or the Crystallography Open Database and relaxing it with the learned potential PET-OMat"}, "ground_state": {"method": "r²SCAN+rVV10", "program": "dft", "energy_above_hull_meV_per_atom": 2, "magnetic_order": "none"}, "notes_on_the_results": {"notes": ["Every transition is moved up by 0.42 eV, which makes the least direct gap 3.29 eV, as in HSE06. That is also its band gap.", "The transition across r²SCAN+rVV10's least direct gap, at Γ, is allowed: its Kane energy 2|p|²/m is 1.33 eV, as a mean over polarisations (2.0 across c and 0.00 along c). That is summed over the 2 transitions within about 0.03 eV of the lowest.", "Direct absorption that is under 1 per μm, but can still matter in a thick piece, begins at the least direct gap of 3.29 eV.", "Some polarisation reaches 1 per μm at 3.71 eV, and at 4.17 eV all of them do, a spread of 0.47 eV. By axis, it is first reached at 3.71 eV across c and 4.17 eV along c.", "Up to 10 eV, the mean ε₂, smoothed, has peaks of 13 at 6.1 eV and 9.7 at 7.5 eV."]}, "run_times": {"this_property": ["HSE06 single point with band energies (7 atoms, 100 k-points, bands at 3 k-points): 12 s on 16 vCPUs (AMD EPYC).", "r²SCAN+rVV10 single point with independent-particle optics, 2 runs (7 atoms, 121 k-points): 10 s (1 k-point for the optics, 14 empty bands) and 62 s (30 empty bands) on 4 vCPUs.", "Together these used 8.0 vCPU-minutes."]}}